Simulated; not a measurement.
{"formula": "TaZnAl2", "space_group": "I4/mmm", "property": "relaxed structure and formation energy", "method": {"name": "r²SCAN", "program": "dft", "known_error": "On alloys and other crystals with few anions or none in our tests, it missed measured formation enthalpies by 0.05 eV per atom and volumes by 1.5% on average. Its competing phases and elements may have used any of our builds. Put on one zero, their energies agreed within 0.13 meV per atom in nine of ten, but about one magnetic run in fifty ended in another state."}, "notes": ["A learned potential took the relaxation's first steps, and DFT finished it. No distortion of lower symmetry was looked for, except any that an order of spins or orbitals brings, so the crystal may be unstable against one.", "The values with spin–orbit coupling rest on a further run, with no atom moved. All the others leave it out.", "The hull is built from a list of measured and predicted phases of these elements, in the same method. Most of those were relaxed by a learned potential and then loosely by DFT, which in a few left the potential's cell as it was.", "In our tests the cohesive energies of 22 transition metals missed by 0.4 eV per atom on average, and a compound carries its elements' errors in proportion.", "The states at the Fermi level are averaged over about 0.1 eV.", "The formation energy is relative to bcc Ta, hcp Zn and fcc Al.", "Our list of phases has no other structure of this formula, so none was compared."], "structure": {"cell": {"a": 3.809, "c": 8.605}, "sites": [["Ta", "2a", 0, 0, 0], ["Zn", "2b", 0, 0, 0.5], ["Al", "4d", 0, 0.5, 0.25]], "relaxed_in": "r²SCAN", "before_relaxation": {"source": "a calculated one from the Alexandria database", "space_group": "I4/mmm", "cell": {"a": 3.84, "c": 8.664}, "sites": [["Ta", "2a", 0, 0, 0], ["Zn", "2b", 0, 0, 0.5], ["Al", "4d", 0, 0.5, 0.25]]}}, "values": {"formation_energy_eV_per_atom": -0.224, "energy_above_hull_meV_per_atom": 88, "cohesive_energy_eV_per_atom": 4.38, "band_gap_eV": 0.0, "states_at_fermi_level_per_eV_per_atom": 0.36, "unenhanced_sommerfeld_coefficient_mJ_per_K2_per_mol_of_atoms": 0.86, "density_g_per_cm3": 7.99, "volume_Å3_per_atom": 15.61, "magnetic_order": "none", "formation_energy_with_spin_orbit_eV_per_atom": -0.224, "band_gap_with_spin_orbit_eV": 0.0, "states_at_fermi_level_with_spin_orbit_per_eV_per_atom": 0.35, "dimensions_of_bonding": 3, "is_polar": false, "nearest_neighbours_Å": {"Al–Al": 2.69, "Ta–Zn": 2.69}, "neighbours": {"Ta": "4 Zn at 2.69 Å and 8 Al at 2.87 Å [cuboctahedron]", "Zn": "4 Ta at 2.69 Å and 8 Al at 2.87 Å [cuboctahedron]", "Al": "4 Al at 2.69 Å, 4 Ta at 2.87 Å and 4 Zn at 2.87 Å [cuboctahedron]"}, "shortest_distances_of_other_pairs_Å": {"Ta–Ta": 3.81, "Zn–Zn": 3.81}, "lowest_mixture_of_other_formulas": [{"formula": "TaAl3", "space_group": "I4/mmm", "share_of_atoms": 0.5, "formation_energy_eV_per_atom": -0.369, "structure_is_from": "the Materials Project"}, {"formula": "TaZnAl", "space_group": "Cmcm", "share_of_atoms": 0.375, "formation_energy_eV_per_atom": -0.339, "structure_is_from": "our own calculations"}, {"formula": "Zn", "share_of_atoms": 0.125}], "energy_above_that_mixture_meV_per_atom": 88}, "notes_on_the_results": {"notes": ["No lower state came from starting with parallel or opposed spins."]}, "run_times": {"relaxation_and_ground_state": ["The learned potential PET-MAD, first guess at the structure, which DFT may not use (4 atoms): 10 s on 4 vCPUs (AMD EPYC).", "r²SCAN single point, 8 runs: from 3 s (4 atoms, 512 k-points, light settings) to 11 s (8 atoms, 256 k-points, spin-polarised, light settings) on 4 vCPUs, summing to 50 s.", "r²SCAN relaxation (4 atoms, 600 k-points, 5 steps): 5 s on 4 vCPUs (AMD EPYC).", "r²SCAN relaxation (4 atoms, 3,888 k-points, 4 steps): 9 s on 16 vCPUs (Intel Xeon).", "r²SCAN single point with band energies (4 atoms, 800 k-points, bands at 301 k-points): 11 s on 4 vCPUs (AMD EPYC).", "r²SCAN single point with density of states (4 atoms, 3,087 k-points): 13 s on 4 vCPUs (AMD EPYC).", "r²SCAN+SOC single point with density of states (4 atoms, 3,087 k-points): 20 s on 16 vCPUs (Intel Xeon).", "Together these used 14 vCPU-minutes."]}}